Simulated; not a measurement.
{"formula": "Ca8PdPt2", "space_group": "Cm", "property": "orbital make-up of the electronic states", "method": {"name": "r²SCAN, with Löwdin's projections of the states", "program": "our DFT code", "known_error": "In our tests on 61 crystals, our DFT code and VASP agreed within 0.05 eV on a centre and 1 point on a share nine times in ten, but another choice of orbitals often changes a share by 10 to 60% of itself, and typically moves a centre by 0.1 eV, or by 0.3 for an early metal's d and 0.7 for a metal's p."}, "notes": ["Our DFT code projects the states on free atoms' orbitals, made orthogonal by Löwdin's method, and our own script averages over energy, so counts and shares are approximate.", "A shell's centre is the mean energy of the middle 80% of its filled states, over all its element's atoms, and its marks are the means around their 10% and 90% points. Its count includes its share of the bonds, so a formally empty shell has one too.", "Energies are from the Fermi level, and states are counted down to −12 eV. A shell may have gaps between its marks, so its centre is a mean and needn't be a level. Weight in a distant band can pull a mark far out, and the centre too.", "Densities of states are of both spins, and are converged to about 5%, except beside narrow peaks and in dips. Those at the Fermi level are averaged over about 0.1 eV, so beside a steep edge they take in its tail.", "The empty d shell of Ca is projected on for the shares, and not for the counts.", "The d shell of Ca is wide enough to take in part of the neighbours' states, so its weight at the Fermi level can be too high.", "These states are calculated without spin–orbit coupling, which would split Pt 5d."], "caution": "Some of these results are doubtful; see the notes after them.", "values": {"filled_shells": {"Pd 4d": {"electrons_per_atom": 9.7, "centre_eV": -2.85, "lower_mark_eV": -3.1, "upper_mark_eV": -2.7}, "Pt 5d": {"electrons_per_atom": 9.5, "centre_eV": -3.15, "lower_mark_eV": -3.4, "upper_mark_eV": -2.8}}, "states_at_the_fermi_level_per_eV_per_atom": 0.43, "mean_states_per_eV_per_atom_in_ranges_from_the_fermi_level": {"−1.5 to 0 eV": 0.46, "−0.3 to 0 eV": 0.39, "0 to 0.3 eV": 0.68, "0 to 1.5 eV": 0.92}, "shares_at_the_fermi_level_percent": {"Ca 3d": 55, "Pt 5d": 3, "Pd 4d": 1, "the rest": 40}, "states_at_the_fermi_level_per_eV_per_atom_of_its_element": {"Ca 3d": 0.32, "Pd 4d": 0.057, "Pt 5d": 0.078}}, "structure": {"cell": {"a": 8.789, "b": 12.894, "c": 6.121, "beta": 106.78}, "sites": [["Ca", "2a", 0, 0, 0], ["Ca", "2a", 0.2712, 0, 0.6068], ["Ca", "4b", 0.13, 0.2791, 0.7953], ["Ca", "4b", 0.3363, 0.3673, 0.3812], ["Ca", "4b", 0.4319, 0.1339, 0.1929], ["Pd", "2a", 0.6317, 0, 0.9774], ["Pt", "4b", 0.1389, 0.1853, 0.3073]], "relaxed_in": "r²SCAN", "starting_structure": "a calculated one from the Alexandria database"}, "ground_state": {"method": "r²SCAN", "program": "our DFT code", "energy_above_hull_meV_per_atom": 78, "magnetic_order": "none"}, "notes_on_the_results": {"notes": ["Within 1.5 eV of the Fermi level the density of states, per eV and atom and averaged over about 0.1 eV, is highest (1.37) at the upper end of that range. Within 1.5 eV of the Fermi level it is lowest (0.36) at −0.15 eV.", "The rest of the states lies in shells that aren't named, such as most elements' outer s, or in no orbital, as between the atoms. At the Fermi level it is so large that the named shells are a poor description. Most metals' empty p shells aren't projected on, so their neighbours' counts and shares take in part of that weight."]}, "run_times": {"this_property": ["Our DFT code, r²SCAN single point with density of states, 2 runs (11 atoms, 150 k-points, 1,100-point k-mesh for the density of states): 85 s to 2.1 min each on 16 vCPUs.", "Of these, the runs added for the analysis of the shells (methods run: r²SCAN) used 34 vCPU-minutes.", "Of these, the runs added for the analysis of the Fermi level (methods run: r²SCAN) used 23 vCPU-minutes.", "A calculation may also rest on runs that weren't added for it."]}}